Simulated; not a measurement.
{"formula": "Rb2MnV2O6Cl2", "space_group": "Iba2", "property": "Bader charges", "method": {"name": "r²SCAN+U (U = 1.7 eV on Mn and 1 eV on V), with Bader's analysis of the density", "program": "our DFT code", "known_error": "In our tests on over 100 crystals, our DFT code's and VASP's mean charges of an element differed by 0.01 e in the median, and by about 0.3 e at most, in perchlorates, where our DFT code's match a calculation with all the electrons."}, "notes": ["Sites are numbered by element in the order of the structure's list, and are given only where an element's atoms differ by 0.05 e or more.", "A Bader charge is not an oxidation state: in a salt it's usually smaller, and in an alloy it also counts how the atoms share the space.", "Our own script averages the atoms' charges, and gives any maximum of the density on a bond between two like atoms of a non-metal or metalloid to those atoms.", "The remaining notes are on the crystal's structure and ground state.", "In our tests on oxides of divalent Mn or Ni, the gap in r²SCAN with a U was mostly too narrow, by up to 1.8 eV.", "r²SCAN+U can choose the wrong magnetic order, or give one to a crystal that really has none."], "values": {"mean_charges_e": {"Rb": 0.89, "Mn": 1.53, "V": 2.26, "O": -1.04, "Cl": -0.8}, "charges_of_unlike_sites_e": {"O1": -1.07, "O2": -0.92, "O3": -1.13}, "mean_basin_volumes_Å3": {"Rb": 27.2, "Mn": 11.4, "V": 7.7, "O": 17.8, "Cl": 31.5}}, "structure": {"cell": {"a": 5.425, "b": 17.695, "c": 10.454}, "sites": [["Rb", "8c", 0.0063, 0.3739, 0], ["Mn", "4a", 0, 0, 0.2271], ["V", "8c", 0.0396, 0.2, 0.763], ["O", "8c", 0.0337, 0.1147, 0.2071], ["O", "8c", 0.0335, 0.1997, 0.9179], ["O", "8c", 0.1599, 0.2746, 0.2088], ["Cl", "4a", 0, 0, 0.4711], ["Cl", "4b", 0, 0.5, 0.2369]], "relaxed_in": "r²SCAN+U (U = 1.7 eV on Mn and 1 eV on V)", "starting_structure": "a calculated one from the Alexandria database"}, "ground_state": {"method": "r²SCAN+U", "program": "our DFT code", "energy_above_hull_meV_per_atom": 16, "magnetic_order": "antiferromagnetic"}, "notes_on_the_results": {"notes": ["The remaining notes are on the crystal's structure and ground state.", "Another structure of this formula, one from the Materials Project in space group Cm, lies 7 meV per atom below the crystal."]}, "run_times": {"this_property": ["Our DFT code, r²SCAN+U single point with Bader charges (52 atoms, 48 k-points, spin-polarised): 3.4 min on 16 vCPUs (Intel Xeon)."]}}